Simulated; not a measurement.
{"series": "Wet etching by water, with 3 further water molecules: Si–OSi(OH)₃, with OH or F on the centre", "what_changes": "the number of F groups on the centre", "about": "These values are gathered from the members' own records, and the series may have further members that aren't given here. A pair of members is compared in the methods that have both. The methods disagree on it if two put it in opposite orders, each by more than any stated margin, and it's otherwise too close to tell if one is within that margin. Signs are counted likewise. A percentage is null where the mean size is within the margin. Agreement between methods doesn't show that they're right.", "quantities": [{"quantity": "the free-energy barrier at 25 °C, in kJ/mol, as the largest rise from the separate reactants, their complex or an intermediate", "methods_and_checks": ["Each cluster is a free molecule, whose name gives the bond that breaks after a dash, or as atoms 1 and 2 of its SMILES, and one step's rate isn't a film's etch rate. The functionals' values are def2-TZVPD single points by PySCF 2.15.1, in SMD water unless another continuum is named, on B3LYP-D4's structures, which a learned potential proposed, and with B3LYP-D4's vibrations. Any CCSD(T) is Psi4 1.11's DLPNO, with MP2's correction to the basis limit and ωB97M-V's solvation. The separate reactants are the cluster alone, and the etchant with its waters, each at 1 mol/L but for water, which is pure. Every method's barrier is along the path whose top is the lowest found by ωB97M-V, though it may start from a minimum beside that path, and every method's highest free energy is on that same path, which needn't be the lowest by the other methods. These calculations missed their check against measurements. ωB97M-V's barriers are 13 kJ/mol (17%) off on average for molecules in water, and order 49 of 53 clearly different pairs rightly, but its differences are about as far off as the measured ones are large. Against films' etch rates it's 27 kJ/mol (30%) off for Si, Ge and their compounds, and 44 (54%) too low for metals' oxides. It orders only 24 of 35 clear pairs of films rightly, and wrongly makes nitride faster than silica in dilute HF, and Ge slower than Si in H₂O₂."], "members": [{"member": "Si(OH)₃–OSi(OH)₃", "note": "Associative.", "ωB97M-V": 82.0, "PBE0-D3(BJ)": 79.7, "r²SCAN-D4": 75.2, "LC-ωPBE-D3(BJ)": 78.9, "CCSD(T)": 92.7, "ωB97M-V in C-PCM": 86.3}, {"member": "Si(OH)₂F–OSi(OH)₃", "note": "Associative.", "ωB97M-V": 50.8, "PBE0-D3(BJ)": 56.0, "r²SCAN-D4": 52.4, "LC-ωPBE-D3(BJ)": 53.0, "CCSD(T)": 61.8, "ωB97M-V in C-PCM": 53.0}, {"member": "Si(OH)F₂–OSi(OH)₃", "note": "Associative.", "ωB97M-V": 37.4, "PBE0-D3(BJ)": 50.1, "r²SCAN-D4": 43.2, "LC-ωPBE-D3(BJ)": 42.3, "ωB97M-V in C-PCM": 42.8}, {"member": "SiF₃–OSi(OH)₃", "note": "Associative.", "ωB97M-V": 27.2, "PBE0-D3(BJ)": 28.9, "r²SCAN-D4": 22.9, "LC-ωPBE-D3(BJ)": 29.9, "CCSD(T)": 42.0, "ωB97M-V in C-PCM": 38.0}], "agreement": {"margin": 4.0, "all methods": {"on_each_member's_sign": {"agree": 4, "disagree": 0}, "on_each_pair's_order": {"agree": 6, "disagree": 0}}, "PBE0-D3(BJ) against ωB97M-V": {"on_each_member's_sign": {"agree": 4, "disagree": 0}, "on_each_pair's_order": {"agree": 6, "disagree": 0}, "mean_difference": 4.33, "mean_absolute_difference_as_percent_of_the_mean_size": 11.1, "mean_absolute_difference_in_changes_between_members_as_percent_of_their_mean_size": 27.3}, "r²SCAN-D4 against ωB97M-V": {"on_each_member's_sign": {"agree": 4, "disagree": 0}, "on_each_pair's_order": {"agree": 6, "disagree": 0}, "mean_difference": -0.925, "mean_absolute_difference_as_percent_of_the_mean_size": 9.4, "mean_absolute_difference_in_changes_between_members_as_percent_of_their_mean_size": 24.6}, "LC-ωPBE-D3(BJ) against ωB97M-V": {"on_each_member's_sign": {"agree": 4, "disagree": 0}, "on_each_pair's_order": {"agree": 6, "disagree": 0}, "mean_difference": 1.68, "mean_absolute_difference_as_percent_of_the_mean_size": 6.5, "mean_absolute_difference_in_changes_between_members_as_percent_of_their_mean_size": 13.8}, "ωB97M-V in C-PCM against ωB97M-V": {"on_each_member's_sign": {"agree": 4, "disagree": 0}, "on_each_pair's_order": {"agree": 6, "disagree": 0}, "mean_difference": 5.67, "mean_absolute_difference_as_percent_of_the_mean_size": 11.5, "mean_absolute_difference_in_changes_between_members_as_percent_of_their_mean_size": 15.1}, "CCSD(T) against ωB97M-V": {"on_each_member's_sign": {"agree": 3, "disagree": 0}, "on_each_pair's_order": {"agree": 3, "disagree": 0}, "mean_difference": 12.2, "mean_absolute_difference_as_percent_of_the_mean_size": 22.8, "mean_absolute_difference_in_changes_between_members_as_percent_of_their_mean_size": 7.5}}}, {"quantity": "the path's highest free energy above the separate reactants at 25 °C, in kJ/mol", "methods_and_checks": ["Each cluster is a free molecule, whose name gives the bond that breaks after a dash, or as atoms 1 and 2 of its SMILES, and one step's rate isn't a film's etch rate. The functionals' values are def2-TZVPD single points by PySCF 2.15.1, in SMD water unless another continuum is named, on B3LYP-D4's structures, which a learned potential proposed, and with B3LYP-D4's vibrations. Any CCSD(T) is Psi4 1.11's DLPNO, with MP2's correction to the basis limit and ωB97M-V's solvation. The separate reactants are the cluster alone, and the etchant with its waters, each at 1 mol/L but for water, which is pure. Every method's barrier is along the path whose top is the lowest found by ωB97M-V, though it may start from a minimum beside that path, and every method's highest free energy is on that same path, which needn't be the lowest by the other methods. These calculations missed their check against measurements. ωB97M-V's barriers are 13 kJ/mol (17%) off on average for molecules in water, and order 49 of 53 clearly different pairs rightly, but its differences are about as far off as the measured ones are large. Against films' etch rates it's 27 kJ/mol (30%) off for Si, Ge and their compounds, and 44 (54%) too low for metals' oxides. It orders only 24 of 35 clear pairs of films rightly, and wrongly makes nitride faster than silica in dilute HF, and Ge slower than Si in H₂O₂."], "members": [{"member": "Si(OH)₃–OSi(OH)₃", "ωB97M-V": 82.0, "PBE0-D3(BJ)": 72.5, "r²SCAN-D4": 66.1, "LC-ωPBE-D3(BJ)": 78.9, "CCSD(T)": 92.7, "ωB97M-V in C-PCM": 84.5}, {"member": "Si(OH)₂F–OSi(OH)₃", "ωB97M-V": 50.8, "PBE0-D3(BJ)": 50.1, "r²SCAN-D4": 45.1, "LC-ωPBE-D3(BJ)": 53.0, "CCSD(T)": 61.8, "ωB97M-V in C-PCM": 53.0}, {"member": "Si(OH)F₂–OSi(OH)₃", "ωB97M-V": 35.4, "PBE0-D3(BJ)": 38.9, "r²SCAN-D4": 31.6, "LC-ωPBE-D3(BJ)": 40.3, "ωB97M-V in C-PCM": 39.6}, {"member": "SiF₃–OSi(OH)₃", "ωB97M-V": 27.2, "PBE0-D3(BJ)": 28.9, "r²SCAN-D4": 20.9, "LC-ωPBE-D3(BJ)": 29.9, "CCSD(T)": 42.0, "ωB97M-V in C-PCM": 38.0}], "agreement": {"margin": 4.0, "all methods": {"on_each_member's_sign": {"agree": 4, "disagree": 0}, "on_each_pair's_order": {"agree": 5, "disagree": 0, "too_close_to_tell": 1}}, "PBE0-D3(BJ) against ωB97M-V": {"on_each_member's_sign": {"agree": 4, "disagree": 0}, "on_each_pair's_order": {"agree": 6, "disagree": 0}, "mean_difference": -1.25, "mean_absolute_difference_as_percent_of_the_mean_size": 7.9, "mean_absolute_difference_in_changes_between_members_as_percent_of_their_mean_size": 23.0}, "r²SCAN-D4 against ωB97M-V": {"on_each_member's_sign": {"agree": 4, "disagree": 0}, "on_each_pair's_order": {"agree": 6, "disagree": 0}, "mean_difference": -7.92, "mean_absolute_difference_as_percent_of_the_mean_size": 16.2, "mean_absolute_difference_in_changes_between_members_as_percent_of_their_mean_size": 20.5}, "LC-ωPBE-D3(BJ) against ωB97M-V": {"on_each_member's_sign": {"agree": 4, "disagree": 0}, "on_each_pair's_order": {"agree": 6, "disagree": 0}, "mean_difference": 1.68, "mean_absolute_difference_as_percent_of_the_mean_size": 6.6, "mean_absolute_difference_in_changes_between_members_as_percent_of_their_mean_size": 13.6}, "ωB97M-V in C-PCM against ωB97M-V": {"on_each_member's_sign": {"agree": 4, "disagree": 0}, "on_each_pair's_order": {"agree": 5, "disagree": 0, "too_close_to_tell": 1}, "mean_difference": 4.93, "mean_absolute_difference_as_percent_of_the_mean_size": 10.1, "mean_absolute_difference_in_changes_between_members_as_percent_of_their_mean_size": 15.3}, "CCSD(T) against ωB97M-V": {"on_each_member's_sign": {"agree": 3, "disagree": 0}, "on_each_pair's_order": {"agree": 3, "disagree": 0}, "mean_difference": 12.2, "mean_absolute_difference_as_percent_of_the_mean_size": 22.8, "mean_absolute_difference_in_changes_between_members_as_percent_of_their_mean_size": 7.5}}}, {"quantity": "the free energy of the whole reaction with the neutral reagent, between separate molecules with no explicit water at 25 °C, in kJ/mol", "methods_and_checks": ["Each cluster is a free molecule, whose name gives the bond that breaks after a dash, or as atoms 1 and 2 of its SMILES, and one step's rate isn't a film's etch rate. The functionals' values are def2-TZVPD single points by PySCF 2.15.1, in SMD water unless another continuum is named, on B3LYP-D4's structures, which a learned potential proposed, and with B3LYP-D4's vibrations. Any CCSD(T) is Psi4 1.11's DLPNO, with MP2's correction to the basis limit and ωB97M-V's solvation. The separate reactants are the cluster alone, and the etchant with its waters, each at 1 mol/L but for water, which is pure.", "Against eight measured equilibria, ωB97M-V's net reactions are 28 kJ/mol (109%) too favourable for the four in which HF replaces a borate's OH, and 6 (47%) off on average for the rest."], "members": [{"member": "Si(OH)₃–OSi(OH)₃", "ωB97M-V": 0.0, "PBE0-D3(BJ)": 0.2, "r²SCAN-D4": -0.7, "LC-ωPBE-D3(BJ)": 1.8, "CCSD(T)": 1.7, "ωB97M-V in C-PCM": 1.0}, {"member": "Si(OH)₂F–OSi(OH)₃", "ωB97M-V": 1.9, "PBE0-D3(BJ)": 2.2, "r²SCAN-D4": 1.5, "LC-ωPBE-D3(BJ)": 3.6, "CCSD(T)": 3.9, "ωB97M-V in C-PCM": 2.9}, {"member": "Si(OH)F₂–OSi(OH)₃", "ωB97M-V": -2.6, "PBE0-D3(BJ)": -2.1, "r²SCAN-D4": -2.9, "LC-ωPBE-D3(BJ)": -0.9, "CCSD(T)": -0.2, "ωB97M-V in C-PCM": -1.6}, {"member": "SiF₃–OSi(OH)₃", "ωB97M-V": -0.7, "PBE0-D3(BJ)": -0.2, "r²SCAN-D4": -0.9, "LC-ωPBE-D3(BJ)": 1.0, "CCSD(T)": 1.4, "ωB97M-V in C-PCM": 0.6}], "agreement": {"margin": 4.0, "all methods": {"on_each_member's_sign": {"agree": 0, "disagree": 0, "too_close_to_tell": 4}, "on_each_pair's_order": {"agree": 1, "disagree": 0, "too_close_to_tell": 5}}, "PBE0-D3(BJ) against ωB97M-V": {"on_each_member's_sign": {"agree": 0, "disagree": 0, "too_close_to_tell": 4}, "on_each_pair's_order": {"agree": 1, "disagree": 0, "too_close_to_tell": 5}, "mean_difference": 0.375, "mean_absolute_difference_as_percent_of_the_mean_size": null, "mean_absolute_difference_in_changes_between_members_as_percent_of_their_mean_size": null}, "r²SCAN-D4 against ωB97M-V": {"on_each_member's_sign": {"agree": 0, "disagree": 0, "too_close_to_tell": 4}, "on_each_pair's_order": {"agree": 1, "disagree": 0, "too_close_to_tell": 5}, "mean_difference": -0.4, "mean_absolute_difference_as_percent_of_the_mean_size": null, "mean_absolute_difference_in_changes_between_members_as_percent_of_their_mean_size": null}, "LC-ωPBE-D3(BJ) against ωB97M-V": {"on_each_member's_sign": {"agree": 0, "disagree": 0, "too_close_to_tell": 4}, "on_each_pair's_order": {"agree": 1, "disagree": 0, "too_close_to_tell": 5}, "mean_difference": 1.73, "mean_absolute_difference_as_percent_of_the_mean_size": null, "mean_absolute_difference_in_changes_between_members_as_percent_of_their_mean_size": null}, "CCSD(T) against ωB97M-V": {"on_each_member's_sign": {"agree": 0, "disagree": 0, "too_close_to_tell": 4}, "on_each_pair's_order": {"agree": 1, "disagree": 0, "too_close_to_tell": 5}, "mean_difference": 2.05, "mean_absolute_difference_as_percent_of_the_mean_size": null, "mean_absolute_difference_in_changes_between_members_as_percent_of_their_mean_size": null}, "ωB97M-V in C-PCM against ωB97M-V": {"on_each_member's_sign": {"agree": 0, "disagree": 0, "too_close_to_tell": 4}, "on_each_pair's_order": {"agree": 1, "disagree": 0, "too_close_to_tell": 5}, "mean_difference": 1.07, "mean_absolute_difference_as_percent_of_the_mean_size": null, "mean_absolute_difference_in_changes_between_members_as_percent_of_their_mean_size": null}}}]}